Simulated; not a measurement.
{"formula": "AuSeO3", "space_group": "P-1", "property": "lattice thermal conductivity", "of": {"temperature_K": 600}, "method": {"name": "the phonons' Boltzmann equation with three-phonon, four-phonon and isotope scattering, and wave-like tunnelling between branches, on forces from r²SCAN+rVV10", "program": "The DFT code, phono3py 4.13 and FourPhonon 1.3, with our own scripts for the force constants", "known_error": "In our test of r²SCAN+rVV10 near 300 K on 14 crystals of layers or chains, and none of molecules, it was typically a factor of 1.4 from the measured value, and mostly too high."}, "notes": ["The crystal is taken as perfectly ordered, and any mixing of its elements on one kind of site, as in a solid solution, would usually lower the conductivity, and greatly if their masses differ widely.", "The conductivity is a mean over directions, for the perfect lattice as it is at 0 K, whether or not that survives to this temperature.", "The force constants were fitted to the forces in 142 randomly displaced supercells, with Born charges found by perturbation theory with r²SCAN.", "The strongest bonds set the cubic forces' share, which says little of a loosely held atom.", "The carriers' medians are weighted by the heat that each mode carries, and that of the free path needn't be the product of the other two. These medians follow whichever modes still carry the heat, so more scattering can raise them.", "Branches are counted from the lowest at each wavevector.", "The phonons' mesh has 1,001 wavevectors, and a listed mode's share of the heat is that of all its equivalent wavevectors together. The modes nearest Γ also stand for the longer waves that the mesh misses, so their shares, and those of the lowest frequencies, depend on the mesh. The four-phonon rates are sampled at random, so the lifetime and share of a mode that is scattered mostly that way can be far off.", "Tunnelling between branches is in the conductivity, and is left out of the shares of the heat and of the medians.", "An element's sites are numbered in the order in which the structure lists them.", "Wavevectors q are in the reciprocal axes of the conventional cell.", "The values leave out spin–orbit coupling.", "The remaining notes are on the crystal's structure and ground state.", "In our tests on compounds of Rh, Ir, Pd, Pt or Au with oxygen or a halogen, the gap in r²SCAN+rVV10 was typically 30 to 50% narrower than HSE06's, which may itself be too wide.", "With spin–orbit coupling a gap in r²SCAN+rVV10 is usually too narrow, so it needn't be nearer the real one than the gap without."], "caution": "Some of these results are doubtful; see the notes after them.", "values": {"conductivity_W_per_m_K": 1.7, "conductivity_by_axis_W_per_m_K": {"a": null, "b": null, "c": null}, "principal_conductivities_W_per_m_K": [null, null, 2.6], "isotopically_pure_conductivity_W_per_m_K": 1.7, "conductivity_in_100_nm_grains_W_per_m_K": 1.5, "frequency_below_which_heat_is_carried_in_100_nm_grains_cm-1": {"50%": 51, "90%": 224}, "percent_of_heat_by_the_lowest_three_branches_in_100_nm_grains": 53, "lattice_thermal_diffusivity_mm2_per_s": 0.68, "isochoric_heat_capacity_MJ_per_m3_K": 2.51, "heat_carriers": {"median_free_path_nm": 4.7, "median_speed_km_per_s": 1.7, "median_lifetime_ps": 3.3, "percent_of_heat_capacity_that_carries_half_the_heat": 3.5}, "frequency_below_which_heat_is_carried_cm-1": {"50%": 45, "90%": 203}, "percent_of_heat_by_frequency_cm-1": {"0 to 50": 54, "50 to 100": 23, "100 to 150": 8, "150 to 200": 4, "200 to 250": 3, "250 to 300": 1, "300 to 350": 1, "350 to 400": 0, "400 to 450": 0, "450 to 500": 1, "over 500": 4}, "percent_of_heat_by_branch": {"1": 15, "2": 24, "3": 19, "4": 6, "5": 6, "6": 6, "7 to 30": 23}, "modes_that_carry_the_most_heat": [{"branch": 3, "at": "q = (1/13, 0, 0)", "equivalent_wavevectors": 2, "frequency_cm-1": 20, "speed_km_per_s": 3.5, "lifetime_ps": 38, "percent_of_heat": 3.1}, {"branch": 2, "at": "q = (0, 0, 1/7)", "equivalent_wavevectors": 2, "frequency_cm-1": 14, "speed_km_per_s": 3.0, "lifetime_ps": 30, "percent_of_heat": 2.1}, {"branch": 2, "at": "q = (1/13, 0, 0)", "equivalent_wavevectors": 2, "frequency_cm-1": 10, "speed_km_per_s": 2.5, "lifetime_ps": 45, "percent_of_heat": 1.9}, {"branch": 3, "at": "q = (0, 0, 1/7)", "equivalent_wavevectors": 2, "frequency_cm-1": 16, "speed_km_per_s": 3.0, "lifetime_ps": 16, "percent_of_heat": 1.1}, {"branch": 2, "at": "q = (0, 1/11, 0)", "equivalent_wavevectors": 2, "frequency_cm-1": 11, "speed_km_per_s": 1.7, "lifetime_ps": 37, "percent_of_heat": 0.8}, {"branch": 3, "at": "q = (1/13, 0, 1/7)", "equivalent_wavevectors": 2, "frequency_cm-1": 26, "speed_km_per_s": 3.2, "lifetime_ps": 11, "percent_of_heat": 0.8}, {"branch": 2, "at": "q = (1/13, 0, 1/7)", "equivalent_wavevectors": 2, "frequency_cm-1": 12, "speed_km_per_s": 2.1, "lifetime_ps": 26, "percent_of_heat": 0.7}, {"branch": 3, "at": "q = (1/13, 0, −1/7)", "equivalent_wavevectors": 2, "frequency_cm-1": 32, "speed_km_per_s": 3.4, "lifetime_ps": 11, "percent_of_heat": 0.7}], "heat_capacity_weighted_anharmonic_linewidth_percent_of_frequency": 5.0, "cubic_forces_at_classical_thermal_displacements_percent_of_harmonic": 22, "four_phonon_percent_of_heat_carrying_phonons_scattering": 23, "tunnelling_percent_of_conductivity": 18}, "structure": {"cell": {"a": 4.481, "b": 4.754, "c": 7.35, "alpha": 80.81, "beta": 79.92, "gamma": 87.64}, "sites": [["Au", "1a", 0, 0, 0], ["Au", "1b", 0, 0, 0.5], ["Se", "2i", 0.4573, 0.6063, 0.2477], ["O", "2i", 0.1781, 0.6284, 0.1081], ["O", "2i", 0.265, 0.663, 0.4571], ["O", "2i", 0.3893, 0.0554, 0.8208]], "relaxed_in": "r²SCAN+rVV10", "starting_structure": "a calculated one from the Alexandria database"}, "ground_state": {"method": "r²SCAN+rVV10", "program": "dft", "energy_above_hull_meV_per_atom": 33, "magnetic_order": "none"}, "notes_on_the_results": {"notes": ["The direction of the lowest principal value lies 13° from b.", "The lowest value by direction isn't settled, since much of it is tunnelling between modes, which this method overestimates across weakly bound layers or chains. So only the highest counts as a value.", "The conductivity would be 29% higher without four-phonon scattering, and 2% lower in the relaxation-time approximation.", "Our own correction for the longest sound waves, which phono3py's mesh samples poorly, gives 7% of the conductivity.", "The grains' walls are taken to scatter every phonon. The conductivity in grains includes 0.31 W/(m K) of tunnelling, which was calculated again with the walls' scattering added to the modes' widths.", "Tunnelling isn't calculated again for the mean values without four-phonon scattering and with one isotope of each element, but is held at 0.31 W/(m K).", "By the fitted force constants, the lowest optical mode at Γ is 45 cm⁻¹, with 77% of its kinetic energy on Au (53% on Au2 and 25% on Au1), 13% on Se and 10% on O; and the lowest mode of the waves that double the cell, at q = (1/2, 0, 0), is 22 cm⁻¹, with 82% of its kinetic energy on Au (66% on Au2 and 16% on Au1) and 15% on O (11% on O2). Under 40 cm⁻¹ the fit can be off by tens of cm⁻¹, and can hide a weak instability. A mode can be low because its atoms are heavy, so these shares needn't show which atom is held most loosely.", "At 600 K its phonons are strongly damped. Heat then also shifts their frequencies, which is left out, and can change the value by a third or more.", "A separate calculation of its harmonic spectrum, by frozen waves, found no imaginary mode at its own wavevectors.", "The remaining notes are on the crystal's structure and ground state.", "The crystal's relaxation moved far from the starting structure.", "Learned potentials relaxed some other structures of this formula and put them higher, and DFT didn't calculate them, so one may still be lower."]}, "run_times": {"this_property": ["Drawing of randomly displaced supercells: 3 s on 4 vCPUs (AMD EPYC).", "r²SCAN+rVV10 single point, 136 runs: from 6 s (40 atoms, 2×2×2 k-mesh) to 29 s (50 atoms, 3×3×3 k-mesh) on 16 vCPUs, summing to 25 min.", "r²SCAN+rVV10 single point, 10 runs (30 atoms, 12 k-points): 23 to 24 s each on 4 vCPUs (AMD EPYC), summing to 3.9 min.", "r²SCAN DFPT permittivity and Born charges with their ground state (10 atoms, 168 k-points, further k-points of its own for the field's response): 26 s on 16 vCPUs (AMD EPYC).", "phono3py and FourPhonon, phonon Boltzmann transport with three-phonon scattering and randomly sampled four-phonon processes, after a fit of force constants to given forces (10 atoms, 1,001 three-phonon q-points): 6.0 min on 16 vCPUs (Intel Xeon).", "Together these used 8.5 vCPU-hours."]}}